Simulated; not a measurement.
{"material": "amorphous SiO₂/largely crystalline HfO₂ with an oxide layer of 75% Na and 25% Mo", "family": "dipole layers between amorphous silica and largely crystalline hafnia", "design": {"dopant": "Na", "codopant": "Mo", "share": 25}, "added_cations_1e14_per_cm2": {"Mo": 1.81, "Na": 5.44}, "method": "Learned potentials made this structure. NEP89 quenched the two films, and PET-MAD relaxed them, and then, with every mass set to 25 u, melted the middle of the stack at 5000 K, held it at 3200 K for 4.5 ps, cooled it to 1400 K in 9 ps and then to 100 K, and relaxed it. r²SCAN at 500 eV (PAW, Γ point, dipole correction) then relaxed it for up to 12 steps, towards 0.12 eV/Å. Atoms tagged 0 stayed where the potentials put them, and those tagged 2 moved as one body. The undoped stacks' and crystalline oxides' values were calculated beforehand in the DFT code, with the same PAW files. A threshold shift is the vacuum step of a blank, which is the same stack with a layer of HfO₂, less this stack's.", "check_against_measurements": "This method missed its check: for six elements, differences between mean shifts were 0.32 V off, where 0.25 was allowed and predicting no change gives 0.44. That supports a large change's direction, and not its size. The other quantities are unchecked. No measured shift was compared for Mo. No measured shift was compared for Na.", "limits": "There is no silicon channel, gate metal or fixed charge, and the layer was put at the interface by hand. The potentials have no explicit long-range electrostatics. PET-MAD's energies favour large dipoles more than r²SCAN's do, so it probably exaggerates differences between layers. The slab's free faces can set its gap. The melt's height is fixed by an assumed volume for each oxide, which the added thickness mostly repeats.", "note": "This is one small glass. Its step scatters from glass to glass by 0.6 to 1.2 V, depending on the layer, so only the mean of many is a prediction. A state's shares are as the DFT code divides it among the atoms, and another division would give other shares.", "zero_of_the_shifts": "The blank only adds HfO₂ to HfO₂, which should shift nothing, yet its vacuum step lies 0.26 ± 0.05 V from that of the stack with no layer, for an unknown cause. So the zero of these shifts is unsure by about that much, and those from the blank were mostly more negative than the measured ones.", "threshold_shift_of_all_cells_V": {"mean": -1.388, "standard_error": 0.07, "cells": 127, "mean_from_the_stack_with_no_layer": -1.122}, "r2SCAN": {"vacuum_step_hafnia_less_silica_eV": -1.319, "slab_gap_eV": 2.839, "highest_filled_state_shares": {"O": 0.94, "Si": 0.05, "Hf": 0.0, "Na": 0.02, "Mo": 0.0}, "lowest_empty_state_shares": {"O": 0.39, "Si": 0.01, "Hf": 0.04, "Na": 0.0, "Mo": 0.56}, "threshold_shift_V": 0.571, "largest_force_left_eV_per_angstrom": 0.502, "dopants": {"Mo": {"effective_coordination_number": 4.24, "oxygen_bond_angstrom": 1.815, "share_of_its_oxygens_on_Si": 0.4, "share_of_its_oxygens_on_Hf": 0.4}, "Na": {"effective_coordination_number": 4.1, "oxygen_bond_angstrom": 2.388, "share_of_its_oxygens_on_Si": 0.59, "share_of_its_oxygens_on_Hf": 0.59}}, "Si_O_Si_bridges": 41, "oxygens_on_one_Si": 14, "O_O_bonds": 0}, "structure_from_the_learned_potentials": {"cell_angstrom": [10.5, 10.5, 28.0], "elements": "O Si Si O Si Si O O O O O O O O Si Si O Si O O Si O Si O O O O O O O O O Si Si Si Si O Si O O O O O O O O O Si Si Si O O Si O Si Si Si O O Si O Si O O O O O O O O Si O O O O Hf O Hf Hf O O Hf O O Hf O O O O O O O O O Hf O O O O Hf Hf O Hf Hf Hf O O Hf O Hf O O Hf Hf Hf O Hf O Hf Hf O Hf O O O O O O O O O O O O Hf O O Hf O O Hf Hf O O O O O Na Na Mo O Na O Na O O Mo O O Na Na", "tags": "00111101010010011110101010000111100000111001111110000100010111100000100121211221211121122222111212121221122221222221121211111112212111122221121211111111111111111", "positions_angstrom": [[3.792, 8.636, 7.429], [7.759, 6.128, 5.696], [9.701, 1.118, 9.196], [9.223, 1.454, 17.032], [10.45, 8.786, 8.682], [1.511, 10.309, 10.655], [2.529, 9.743, 5.5], [4.107, 5.068, 9.611], [0.84, 8.974, 7.303], [9.689, 7.344, 8.803], [9.82, 1.981, 7.831], [0.315, 0.647, 5.811], [0.997, 8.927, 9.925], [5.934, 2.507, 5.405], [5.158, 8.145, 8.17], [5.939, 2.495, 11.662], [4.826, 8.06, 12.166], [3.146, 1.31, 8.84], [4.522, 3.279, 11.505], [5.305, 6.587, 7.788], [0.217, 9.654, 13.29], [7.894, 6.068, 7.307], [4.368, 7.857, 13.701], [7.062, 10.428, 5.36], [6.696, 3.342, 8.958], [6.581, 5.103, 5.248], [7.075, 1.338, 7.558], [5.059, 8.904, 5.122], [7.426, 7.683, 5.287], [7.301, 9.006, 11.71], [5.32, 8.438, 9.733], [6.026, 1.421, 10.368], [7.907, 3.542, 9.989], [0.003, 4.905, 5.835], [1.467, 10.311, 6.584], [2.9, 5.617, 5.629], [6.392, 8.9, 7.428], [5.436, 4.038, 5.713], [7.209, 3.594, 11.465], [2.62, 9.037, 16.843], [8.805, 2.162, 10.076], [0.161, 3.307, 5.682], [8.515, 2.015, 5.509], [5.338, 6.612, 14.261], [6.975, 6.713, 11.073], [0.537, 1.043, 10.131], [2.826, 2.795, 9.454], [9.221, 2.726, 15.989], [6.069, 1.831, 8.752], [7.073, 1.446, 5.939], [10.377, 5.223, 7.434], [4.625, 1.343, 8.137], [3.629, 8.592, 5.793], [8.848, 4.781, 9.478], [6.535, 8.962, 5.788], [9.963, 1.967, 6.211], [4.356, 5.309, 8.053], [1.456, 10.095, 12.238], [9.2, 5.596, 5.114], [3.38, 3.94, 10.551], [2.972, 0.242, 10.069], [6.076, 8.097, 11.141], [9.389, 10.054, 8.825], [1.372, 5.433, 5.161], [4.016, 4.548, 5.042], [2.956, 5.472, 7.254], [5.168, 4.098, 7.328], [2.117, 0.875, 7.658], [0.936, 0.747, 18.756], [3.246, 7.139, 5.221], [9.157, 5.873, 8.286], [6.268, 2.942, 17.195], [4.224, 7.46, 22.958], [4.249, 1.298, 15.527], [0.726, 10.274, 22.913], [6.045, 2.004, 18.978], [5.692, 0.325, 18.032], [0.726, 3.654, 21.423], [4.226, 8.906, 21.436], [9.177, 4.086, 17.02], [5.978, 5.069, 20.942], [2.421, 9.623, 18.765], [7.66, 8.771, 19.257], [7.64, 3.424, 19.343], [4.225, 3.653, 21.426], [8.007, 2.778, 14.959], [4.277, 3.031, 19.358], [5.978, 10.319, 20.952], [0.725, 5.019, 22.898], [7.724, 10.273, 22.913], [7.728, 5.02, 22.898], [2.476, 5.068, 20.942], [6.978, 5.328, 15.84], [9.276, 9.062, 17.148], [2.442, 2.452, 18.719], [7.723, 2.216, 22.954], [9.916, 8.545, 12.337], [7.723, 7.46, 22.957], [0.556, 3.244, 19.288], [5.975, 6.315, 22.528], [7.585, 10.144, 17.441], [4.224, 2.214, 22.956], [0.726, 8.907, 21.439], [1.886, 7.465, 15.554], [0.712, 4.655, 16.633], [2.476, 2.539, 21.141], [9.476, 7.793, 21.147], [7.726, 8.906, 21.437], [9.474, 10.319, 20.957], [6.012, 7.618, 18.766], [5.975, 7.792, 21.145], [2.475, 10.32, 20.954], [9.475, 6.314, 22.528], [9.474, 1.072, 22.537], [2.475, 6.315, 22.528], [0.711, 8.661, 19.331], [7.376, 4.715, 17.804], [0.726, 2.216, 22.953], [9.734, 1.648, 19.124], [5.975, 1.068, 22.535], [2.299, 3.728, 17.271], [9.633, 7.708, 18.475], [6.739, 0.356, 15.699], [0.836, 8.816, 14.55], [5.55, 5.806, 17.82], [6.061, 1.913, 13.136], [2.866, 7.276, 13.731], [9.475, 2.54, 21.143], [4.23, 10.272, 22.91], [6.122, 8.571, 17.074], [4.227, 5.019, 22.899], [4.22, 8.639, 19.269], [8.012, 6.97, 13.772], [9.511, 5.941, 11.785], [5.982, 2.168, 15.23], [9.476, 5.068, 20.941], [5.974, 2.54, 21.142], [7.724, 3.655, 21.424], [2.476, 7.794, 21.146], [3.649, 6.533, 16.271], [4.535, 10.118, 16.433], [2.475, 1.07, 22.536], [7.866, 0.905, 19.055], [0.726, 7.46, 22.957], [4.541, 9.094, 14.679], [2.184, 4.526, 11.398], [0.44, 6.65, 17.296], [0.313, 0.117, 15.986], [1.366, 6.694, 11.995], [8.5, 7.317, 12.188], [9.824, 0.317, 13.819], [8.223, 4.526, 13.538], [0.198, 3.034, 15.429], [7.64, 0.074, 13.44], [8.019, 6.417, 18.573], [4.654, 4.08, 15.195], [5.166, 5.648, 15.815], [1.259, 5.617, 15.035], [3.29, 0.765, 18.01], [2.653, 4.317, 13.731], [0.546, 3.697, 10.07]]}, "structure_after_r2SCAN": {"cell_angstrom": [10.5, 10.5, 28.0], "elements": "O Si Si O Si Si O O O O O O O O Si Si O Si O O Si O Si O O O O O O O O O Si Si Si Si O Si O O O O O O O O O Si Si Si O O Si O Si Si Si O O Si O Si O O O O O O O O Si O O O O Hf O Hf Hf O O Hf O O Hf O O O O O O O O O Hf O O O O Hf Hf O Hf Hf Hf O O Hf O Hf O O Hf Hf Hf O Hf O Hf Hf O Hf O O O O O O O O O O O O Hf O O Hf O O Hf Hf O O O O O Na Na Mo O Na O Na O O Mo O O Na Na", "tags": "00111101010010011110101010000111100000111001111110000100010111100000100121211221211121122222111212121221122221222221121211111112212111122221121211111111111111111", "positions_angstrom": [[3.792, 8.636, 7.429], [7.759, 6.128, 5.696], [9.75, 1.148, 9.205], [9.233, 1.705, 16.759], [10.449, 8.791, 8.678], [1.573, 10.262, 10.608], [2.529, 9.743, 5.5], [3.986, 5.077, 9.599], [0.84, 8.974, 7.303], [9.661, 7.37, 8.78], [9.82, 1.981, 7.831], [0.315, 0.647, 5.811], [1.025, 8.911, 9.892], [5.934, 2.507, 5.405], [5.158, 8.145, 8.17], [5.931, 2.498, 11.543], [4.655, 8.384, 12.073], [3.15, 1.307, 8.82], [4.53, 3.251, 11.36], [5.305, 6.587, 7.788], [0.205, 9.88, 13.155], [7.894, 6.068, 7.307], [4.214, 8.061, 13.568], [7.062, 10.428, 5.36], [6.744, 3.333, 8.916], [6.581, 5.103, 5.248], [7.075, 1.338, 7.558], [5.059, 8.904, 5.122], [7.426, 7.683, 5.287], [7.187, 9.267, 11.572], [5.286, 8.472, 9.702], [6.083, 1.389, 10.312], [7.94, 3.567, 9.958], [0.003, 4.905, 5.835], [1.467, 10.311, 6.584], [2.9, 5.617, 5.629], [6.392, 8.9, 7.428], [5.436, 4.038, 5.713], [7.192, 3.612, 11.41], [2.538, 9.102, 16.636], [8.884, 2.212, 10.111], [0.161, 3.307, 5.682], [8.515, 2.015, 5.509], [5.16, 6.759, 14.029], [6.83, 6.892, 11.341], [0.562, 1.01, 10.177], [2.813, 2.771, 9.383], [9.226, 2.905, 15.641], [6.073, 1.838, 8.725], [7.073, 1.446, 5.939], [10.377, 5.223, 7.434], [4.625, 1.343, 8.137], [3.629, 8.592, 5.793], [8.781, 4.881, 9.523], [6.535, 8.962, 5.788], [9.963, 1.967, 6.211], [4.356, 5.309, 8.053], [1.55, 10.124, 12.204], [9.2, 5.596, 5.114], [3.284, 3.888, 10.504], [3.019, 0.215, 10.03], [5.972, 8.296, 11.149], [9.417, 10.083, 8.835], [1.372, 5.433, 5.161], [4.016, 4.548, 5.042], [2.956, 5.472, 7.254], [5.168, 4.098, 7.328], [2.117, 0.875, 7.658], [0.827, 0.883, 18.569], [3.246, 7.139, 5.221], [9.157, 5.873, 8.286], [6.231, 3.081, 16.93], [4.144, 7.57, 22.669], [4.174, 1.448, 15.269], [0.646, 10.384, 22.624], [5.999, 2.16, 18.711], [5.549, 0.495, 17.805], [0.646, 3.764, 21.134], [4.146, 9.016, 21.147], [9.123, 4.294, 16.634], [5.898, 5.179, 20.652], [2.311, 9.725, 18.538], [7.542, 8.86, 19.006], [7.622, 3.558, 19.034], [4.145, 3.763, 21.136], [7.978, 2.953, 14.65], [4.183, 3.096, 19.061], [5.897, 10.429, 20.662], [0.645, 5.129, 22.609], [7.643, 10.383, 22.624], [7.648, 5.13, 22.609], [2.396, 5.178, 20.653], [6.865, 5.483, 15.538], [9.169, 9.21, 16.943], [2.336, 2.556, 18.449], [7.643, 2.326, 22.665], [9.717, 8.989, 12.175], [7.643, 7.57, 22.668], [0.473, 3.418, 18.967], [5.894, 6.425, 22.239], [7.418, 10.19, 17.235], [4.143, 2.324, 22.667], [0.646, 9.017, 21.149], [1.706, 7.613, 15.386], [0.653, 4.813, 16.413], [2.396, 2.649, 20.852], [9.396, 7.903, 20.858], [7.645, 9.016, 21.148], [9.394, 10.429, 20.668], [5.895, 7.669, 18.526], [5.894, 7.902, 20.856], [2.394, 10.43, 20.665], [9.394, 6.424, 22.239], [9.394, 1.182, 22.248], [2.395, 6.425, 22.239], [0.619, 8.766, 19.05], [7.323, 4.851, 17.456], [0.645, 2.326, 22.664], [9.622, 1.813, 18.828], [5.894, 1.178, 22.246], [2.243, 3.737, 16.903], [9.502, 7.839, 18.264], [6.676, 0.455, 15.495], [0.598, 8.971, 14.463], [5.457, 5.894, 17.523], [6.044, 1.882, 13.0], [2.696, 7.568, 13.62], [9.394, 2.65, 20.854], [4.149, 10.382, 22.621], [5.983, 8.677, 16.879], [4.146, 5.129, 22.61], [4.125, 8.75, 19.006], [7.93, 7.672, 13.916], [9.337, 6.206, 12.13], [5.986, 2.255, 15.004], [9.396, 5.178, 20.652], [5.893, 2.65, 20.853], [7.644, 3.765, 21.135], [2.396, 7.904, 20.857], [3.456, 6.469, 16.032], [4.388, 10.274, 16.246], [2.395, 1.18, 22.247], [7.782, 1.019, 18.761], [0.645, 7.57, 22.668], [4.473, 9.247, 14.561], [2.096, 4.26, 11.474], [0.327, 6.771, 17.117], [0.16, 0.188, 15.874], [1.421, 6.064, 12.522], [8.385, 7.663, 12.287], [10.025, 0.739, 13.617], [7.635, 4.95, 13.402], [0.217, 3.207, 15.108], [7.753, 0.208, 13.256], [7.902, 6.534, 18.296], [4.645, 4.131, 14.849], [5.013, 5.726, 15.529], [1.067, 5.79, 14.812], [3.101, 0.864, 17.684], [2.57, 2.937, 14.715], [0.284, 2.717, 11.891]]}, "run_times": ["melt and quench of 2 cells with the learned potential PET-MAD, 64 runs (161 atoms): 1,928 to 7,036 s each on 4 vCPUs (AMD EPYC, Intel Xeon).", "r²SCAN relaxation, 127 runs (161 atoms): 103 to 718 s each on 16 vCPUs (AMD EPYC, Intel Xeon).", "HSE06 single point, 4 runs (161 atoms): 745 to 790 s each on 16 vCPUs (AMD EPYC, Intel Xeon)."]}